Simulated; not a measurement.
{"formula": "Sr2SnSe5", "space_group": "P2_12_12", "property": "relaxed structure and ground state", "method": {"name": "HSEsol", "program": "dft", "in_general": "The crystal is relaxed with density functional theory in a plane-wave PAW code, using HSEsol, a hybrid of PBEsol with a quarter of exact exchange at short range, with spin. DFT starts from a learned potential's guess (PET-MAD or PET-OMat) where that lies near the starting structure, and from the starting structure too where the guess goes far. A few collinear magnetic orders are tried wherever a moment survives, and the relaxation keeps the starting symmetry unless such an order lowers it. All this is at 0 K, for perfectly ordered crystals, without zero-point energy, spin–orbit coupling, a Hubbard U or long-range dispersion forces. Here r²SCAN relaxes each crystal first and searches its magnetic orders. HSEsol then relaxes it again on a coarser k-mesh, and its energy is corrected to the usual mesh by the change that r²SCAN shows between the two. In HSE06, where we tested it, that leaves an error of about 2 meV per atom in an insulator, and up to 20 in a metal. Where both functionals give a crystal no moments and a gap of over 0.15 eV, and r²SCAN shows that the coarser mesh displaces its structure, that is corrected in the same way."}, "structure": {"cell": {"a": 12.001, "b": 16.455, "c": 8.57}, "sites": [["Sr", "4c", 0.1149, 0.1787, 0.2552], ["Sr", "4c", 0.1185, 0.1797, 0.7588], ["Sr", "4c", 0.2456, 0.4305, 0.2424], ["Sr", "4c", 0.2483, 0.4293, 0.7399], ["Sn", "4c", 0.053, 0.6042, 0.5072], ["Sn", "4c", 0.0918, 0.6738, 0.9844], ["Se", "2a", 0, 0, 0.3497], ["Se", "2a", 0, 0, 0.8416], ["Se", "2b", 0, 0.5, 0.2805], ["Se", "2b", 0, 0.5, 0.7268], ["Se", "4c", 0.0573, 0.8907, 0.5131], ["Se", "4c", 0.0611, 0.8925, 0.0106], ["Se", "4c", 0.1191, 0.326, 0.9948], ["Se", "4c", 0.13, 0.3186, 0.4949], ["Se", "4c", 0.1277, 0.7368, 0.7173], ["Se", "4c", 0.1325, 0.7503, 0.2312], ["Se", "4c", 0.2415, 0.0731, 0.5132], ["Se", "4c", 0.2464, 0.5701, 0.9873]], "relaxed_in": "HSEsol", "starting_structure": "a measured one from the Crystallography Open Database", "before_relaxation": {"space_group": "P2_12_12", "cell": {"a": 12.057, "b": 16.583, "c": 8.639}, "sites": [["Sr", "4c", 0.1148, 0.1787, 0.2545], ["Sr", "4c", 0.1172, 0.1793, 0.7584], ["Sr", "4c", 0.2457, 0.4294, 0.2415], ["Sr", "4c", 0.247, 0.4291, 0.7404], ["Sn", "4c", 0.053, 0.6034, 0.5], ["Sn", "4c", 0.0927, 0.674, 0.9855], ["Se", "2a", 0, 0, 0.3489], ["Se", "2a", 0, 0, 0.8433], ["Se", "2b", 0, 0.5, 0.273], ["Se", "2b", 0, 0.5, 0.7204], ["Se", "4c", 0.0579, 0.8914, 0.5117], ["Se", "4c", 0.061, 0.8933, 0.0115], ["Se", "4c", 0.1179, 0.3254, 0.9945], ["Se", "4c", 0.1279, 0.3186, 0.495], ["Se", "4c", 0.1309, 0.7389, 0.723], ["Se", "4c", 0.1333, 0.7482, 0.2344], ["Se", "4c", 0.2424, 0.0731, 0.5132], ["Se", "4c", 0.2454, 0.5698, 0.9876]]}}, "values": {"volume_Å3_per_atom": 26.44, "density_g_per_cm3": 5.41, "formation_energy_eV_per_atom": -1.337, "magnetic_order": "none"}, "measured": ["Measured at an unlisted temperature: a = 12.057 Å, b = 16.583 Å and c = 8.639 Å (Assoud et al., Chemistry of Materials, 2004; COD 4000404). The relaxed volume is 2.0% smaller. In the measured cell, the relaxed fractional coordinates put every atom within 0.08 Å of its measured place."], "notes_on_the_results": {"notes": ["Relaxed Sr₂SnSe₅: space group P2_12_12, 64 atoms in the primitive cell, 26.44 Å³ per atom, 5.41 g/cm³", "Neighbours: Sr1, Sr2 and Sr3 have 9 Se at 3.09 to 3.55 Å. Sr4 has 9 Se at 3.12 to 3.33 Å. Sn1 has 5 Se at 2.52 to 2.97 Å [1 more Se at 3.50 Å]. Sn2 has 4 Se at 2.51 to 2.55 Å [SnSe₄, with angles of 99 to 137°]. Se1 and Se2 have 2 Se at 2.38 to 2.40 Å (106 to 108° apart) and 4 Sr at 3.33 to 3.36 Å. Se3 and Se4 have 2 Sn at 2.62 to 2.67 Å (87 to 88° apart) and 2 Sr at 3.18 to 3.20 Å. Se5 and Se6 have 1 Se at 2.38 to 2.40 Å and 4 Sr at 3.19 to 3.27 Å. Se7, Se8, Se11 and Se12 have 1 Sn at 2.52 to 2.54 Å and 4 Sr at 3.09 to 3.29 Å. Se9 has 2 Sn at 2.55 and 2.97 Å and 3 Sr (1 at 3.24, 1 at 3.28 and 1 at 3.55 Å). Se10 has 1 Sn at 2.51 Å and 3 Sr (1 at 3.20, 1 at 3.21 and 1 at 3.28 Å). The shortest Sn–Sn distance is 3.66 Å and Sr–Sn 3.99 Å.", "Formation energy: −1.337 eV per atom, from fcc Sr (space group Fm-3m, ferromagnetic in the lowest state that our search found in HSEsol, unlike the real metal), grey Sn (space group Fd-3m) and trigonal Se (space group P3_121).", "Magnetism: no moments.", "r²SCAN had relaxed the crystal to 27.65 Å³ per atom.", "Band gap (HSEsol): no result, since the search for the band edges couldn't be completed."]}, "run_times": {"this_calculation": ["The learned potential PET-MAD, first guess at the structure, which DFT may not use (64 atoms): 13 s on 4 vCPUs (AMD EPYC).", "r²SCAN single point, 4 runs (64 atoms): from 65 s (8 k-points, spin-polarised) to 1.9 min (45 k-points) on 16 vCPUs, summing to 6.0 min.", "r²SCAN single point, 2 runs (64 atoms, 2 k-points): 29 to 30 s each on 4 vCPUs.", "r²SCAN relaxation, 3 runs (64 atoms, 8 steps): from 36 s (2 k-points) to 4.6 min (32 k-points) on 16 vCPUs, summing to 6.8 min.", "HSEsol relaxation (64 atoms, 2 k-points, 7 steps): 94 min on 32 vCPUs (AMD EPYC).", "HSEsol single point (64 atoms, 2 k-points): 12 min on 32 vCPUs (AMD EPYC).", "r²SCAN single point with band energies, 4 runs (64 atoms, 8 k-points): from 35 s (bands at 4 k-points) to 2.0 min (bands at 33 k-points) on 16 vCPUs (AMD EPYC), summing to 4.9 min.", "HSEsol single point with band energies, unfinished (64 atoms, 4 k-points, bands at 2 k-points): 10 h on 32 vCPUs (Intel Xeon).", "Together these used 382 vCPU-hours."]}}